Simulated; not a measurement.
{"formula": "Ag2VO2(PO4)", "space_group": "C2/m", "property": "Seebeck coefficient against doping and temperature", "of": {"carriers": "holes"}, "method": {"name": "Boltzmann equation at a constant relaxation time, on r²SCAN's bands with spin–orbit coupling", "program": "The DFT code and BoltzTraP2 26.3.1"}, "notes": ["BoltzTraP2 interpolated the bands from 170 k-points that symmetry leaves distinct, and misses further points near the edges by about 1 meV.", "Each mass is that of one parabolic band with as many holes and the same conductivity or Seebeck coefficient.", "The values without an axis are for grains of all orientations side by side. In so low a symmetry the axes are the conductivity's principal ones, which are found anew at each doping and temperature.", "While one sign of carrier conducts, the coefficient depends on how the relaxation time changes with energy, and not on its length. The second set of values has scattering in proportion to the density of states, which in doped crystals missed measurements by more, nearly always falling short, and sometimes had the wrong sign.", "Doping only moves the Fermi level in the static crystal's bands, which is crude at 10²¹ per cm³. Phonon drag and polarons are left out, and whether the crystal can be so doped or so heated isn't calculated.", "The remaining notes are on the crystal's structure and ground state.", "r²SCAN puts Cu's and Ag's filled d levels too high, so such a compound's gap is typically 0.8 to 1.5 eV too narrow, and can close."], "caution": "Some of these results are doubtful; see the notes after them.", "values": {"net_doping_per_cm3": [1e+18, 1e+19, 1e+20, 1e+21], "seebeck_coefficient_microvolt_per_K": {"300 K": [713, 515, 320, 142], "600 K": [786, 587, 389, 193], "900 K": [821, 623, 425, 227]}, "seebeck_coefficient_with_scattering_by_density_of_states_microvolt_per_K": {"300 K": [633, 435, 242, 87], "600 K": [741, 543, 346, 160], "900 K": [789, 591, 393, 198]}, "seebeck_coefficient_by_axis_microvolt_per_K": {"best conducting": {"300 K": [691, 493, 298, 143], "600 K": [804, 605, 408, 214], "900 K": [837, 639, 440, 241]}, "second": {"300 K": [709, 511, 315, 135], "600 K": [779, 581, 382, 186], "900 K": [813, 615, 417, 219]}, "third": {"300 K": [752, 554, 358, 148], "600 K": [768, 570, 370, 168], "900 K": [804, 606, 408, 211]}}, "conductivity_over_relaxation_time_1e18_per_ohm_m_s": {"300 K": [0.0042, 0.042, 0.41, 3.4], "600 K": [0.0027, 0.027, 0.27, 2.4], "900 K": [0.002, 0.02, 0.2, 1.8]}, "conductivity_over_relaxation_time_by_axis_1e18_per_ohm_m_s": {"best conducting": {"300 K": [0.0052, 0.052, 0.5, 3.9], "600 K": [0.0032, 0.032, 0.32, 3.1], "900 K": [0.0026, 0.026, 0.26, 2.5]}, "second": {"300 K": [0.004, 0.04, 0.39, 3.2], "600 K": [0.0025, 0.025, 0.25, 2.2], "900 K": [0.0018, 0.018, 0.18, 1.6]}, "third": {"300 K": [0.0033, 0.033, 0.33, 3.0], "600 K": [0.0024, 0.024, 0.23, 2.0], "900 K": [0.0016, 0.016, 0.16, 1.4]}}, "undoped_seebeck_coefficient_microvolt_per_K": {"900 K": -440}, "undoped_seebeck_coefficient_with_scattering_by_density_of_states_microvolt_per_K": {"900 K": -540}, "undoped_seebeck_coefficient_by_axis_microvolt_per_K": {"best conducting": {"900 K": -891}, "second": {"900 K": 945}, "third": {"900 K": 414}}, "undoped_conductivity_over_relaxation_time_1e18_per_ohm_m_s": {"900 K": 6e-05}, "undoped_conductivity_over_relaxation_time_by_axis_1e18_per_ohm_m_s": {"best conducting": {"900 K": 0.00013}, "second": {"900 K": 2.8e-05}, "third": {"900 K": 2.3e-05}}, "undoped_carriers_of_each_sign_per_cm3": {"900 K": 9500000000000000.0}, "fermi_level_below_the_valence_band_top_eV": {"300 K": [-0.15, -0.09, -0.03, 0.04], "600 K": [-0.37, -0.25, -0.13, 0.0], "900 K": [-0.6, -0.42, -0.25, -0.06]}, "conductivity_mass_in_electron_masses": {"300 K": [6.8, 6.8, 6.9, 8.4], "600 K": [10, 10, 11, 12], "900 K": [14, 14, 14, 15]}, "seebeck_mass_in_electron_masses": {"300 K": [5.5, 5.5, 5.5, 5.6], "600 K": [4.8, 4.8, 4.8, 4.5], "900 K": [4.2, 4.2, 4.2, 4.0]}, "highest_power_factor_over_relaxation_time_1e10_W_per_m_K2_s": {"300 K": 7.0, "600 K": 9.0, "900 K": 9.5}, "doping_at_that_power_factor_per_cm3": {"300 K": 7e+20, "600 K": 1e+21, "900 K": 1e+21}, "seebeck_coefficient_at_that_power_factor_microvolt_per_K": {"300 K": 167, "600 K": 193, "900 K": 227}, "gap_of_these_bands_eV": 1.94}, "structure": {"cell": {"a": 12.331, "b": 6.251, "c": 6.332, "beta": 90.43}, "sites": [["Ag", "8j", 0.1184, 0.2443, 0.1167], ["V", "4i", 0.3838, 0, 0.4111], ["P", "4i", 0.1523, 0, 0.6488], ["O", "4i", 0.0945, 0, 0.8614], ["O", "4i", 0.2769, 0, 0.678], ["O", "4i", 0.2979, 0, 0.2153], ["O", "4i", 0.4934, 0, 0.7062], ["O", "8j", 0.1186, 0.1983, 0.519]], "relaxed_in": "r²SCAN", "starting_structure": "a measured one from the Crystallography Open Database"}, "ground_state": {"method": "r²SCAN", "program": "dft", "energy_above_hull_meV_per_atom": 0, "magnetic_order": "none"}, "notes_on_the_results": {"notes": ["The holes are so heavy that they may hop rather than move in bands, which the calculation assumes.", "The bands have a gap of 1.94 eV, against a gap of 2.00 eV without spin–orbit coupling.", "Within 0.3 eV of their top, the valence bands have maxima at the zone-boundary point k = (1, 0, 0) (one valley), at Γ (one valley, 0.24 eV lower) and at a point near k = (1, 0.36, 0) (2 valleys, 0.29 eV lower). Here k is in the reciprocal axes of the conventional cell. Valleys with a barrier of under 15 meV between them count as one.", "The undoped values hang on the gap, and the coefficient above all on the assumption that electrons and holes have the same relaxation time. At 900 K they hold only for a perfect crystal, since a real one's defects can outnumber so few carriers. At 900 K the coefficient can be tens of μV/K off, since the sums count no state over 18 kT from the Fermi level. At 300 and 600 K the gap is too wide for the sums to give them.", "The highest power factor is sought among the dopings of 10¹⁷ to 10²¹ per cm³ that give the coefficient the carriers' own sign, and leave the Fermi level within 0.5 eV of the gap. At 600 and 900 K it is still rising at one of those limits."], "on_the_method": {"known_error": "In our only tests with gaps over 1 eV in r²SCAN, on three oxides and TiCoSb, whose gaps reach 2.2 eV, it fell short of all 14 measured coefficients, typically by a third."}}, "run_times": {"this_property": ["r²SCAN+SOC single point with band energies, 2 runs (20 atoms, 36 k-points): 30 s (bands at 46 k-points) and 89 s (bands at 164 k-points) on 16 vCPUs (AMD EPYC).", "BoltzTraP2, band interpolation and Boltzmann transport (20 atoms, 20 bands, 170 irreducible k-points): 6 s on 4 vCPUs (Intel Xeon).", "BoltzTraP2, band interpolation and search for valleys (20 atoms, 20 bands, 170 irreducible k-points): 2 s on 4 vCPUs (Intel Xeon).", "Together these used 32 vCPU-minutes."]}}